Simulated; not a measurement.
{"formula": "Sr2YTaO6", "space_group": "P2_1/c", "property": "relaxed structure and ground state", "method": {"name": "revPBE", "program": "dft", "in_general": "The crystal is relaxed with density functional theory in a plane-wave PAW code, using revPBE, a GGA functional, with spin. DFT starts from a learned potential's guess (PET-MAD or PET-OMat) where that lies near the starting structure, and from the starting structure too where the guess goes far. A few collinear magnetic orders are tried wherever a moment survives, and the relaxation keeps the starting symmetry unless such an order lowers it. All this is at 0 K, for perfectly ordered crystals, without zero-point energy, spin–orbit coupling, a Hubbard U or long-range dispersion forces."}, "structure": {"cell": {"a": 5.879, "b": 5.964, "c": 10.201, "beta": 124.99}, "sites": [["Sr", "4e", 0.2579, 0.0354, 0.7495], ["Y", "2a", 0, 0, 0], ["Ta", "2d", 0.5, 0, 0.5], ["O", "4e", 0.1855, 0.0241, 0.2656], ["O", "4e", 0.2679, 0.6981, 0.0405], ["O", "4e", 0.3491, 0.2271, 0.0447]], "relaxed_in": "revPBE", "starting_structure": "a measured one from the Crystallography Open Database", "before_relaxation": {"space_group": "P2_1/c", "cell": {"a": 5.812, "b": 5.859, "c": 10.075, "beta": 125.08}, "sites": [["Sr", "4e", 0.2557, 0.0295, 0.7497], ["Y", "2a", 0, 0, 0], ["Ta", "2d", 0.5, 0, 0.5], ["O", "4e", 0.1883, 0.0196, 0.2635], ["O", "4e", 0.2658, 0.6984, 0.0384], ["O", "4e", 0.3441, 0.2259, 0.041]]}}, "values": {"volume_Å3_per_atom": 14.65, "density_g_per_cm3": 6.13, "formation_energy_eV_per_atom": -3.018, "band_gap_eV": 3.89, "least_direct_gap_eV": 3.92, "magnetic_order": "none"}, "measured": ["Measured at 293 K: a = 5.812 Å, b = 5.859 Å, c = 10.075 Å and β = 125.08° (Howard et al., Acta Crystallographica B, 2005; COD 2100266). The relaxed volume is 4.4% larger. In the measured cell, the relaxed fractional coordinates put every atom within 0.05 Å of its measured place."], "notes_on_the_results": {"notes": ["Relaxed Sr₂YTaO₆: space group P2_1/c, 20 atoms in the primitive cell, 14.65 Å³ per atom, 6.13 g/cm³", "Neighbours: Sr has 8 O at 2.55 to 2.97 Å [2 more O at 3.38 Å]. Y has 6 O (4 at 2.27 and 2 at 2.28 Å) [YO₆ octahedron]. Ta has 6 O (4 at 2.02 and 2 at 2.03 Å) [TaO₆ octahedron]. O1 has 1 Ta at 2.02 Å, 1 Y at 2.27 Å and 2 Sr at 2.55 and 2.68 Å. O2 has 1 Ta at 2.02 Å, 1 Y at 2.27 Å and 3 Sr (1 at 2.58, 1 at 2.84 and 1 at 2.96 Å). O3 has 1 Ta at 2.03 Å, 1 Y at 2.28 Å and 3 Sr (1 at 2.58, 1 at 2.82 and 1 at 2.97 Å). The shortest Sr–Y distance is 3.47 Å and Sr–Ta 3.47 Å.", "Formation energy: −3.018 eV per atom, from fcc Sr (space group Fm-3m, ferromagnetic in revPBE, unlike the real metal), hcp Y (space group P6_3/mmc), bcc Ta (space group Im-3m) and O₂ molecules.", "Magnetism: no moments survive from a start with parallel spins.", "Band gap (revPBE): 3.89 eV, indirect, from a point near k = (0.16, 0, −0.32) to Γ. At their nearest, the two edges' k-points lie 0.21 Å⁻¹ apart. The least direct gap is 3.92 eV, at Γ. Here k is in the reciprocal axes of the conventional cell."]}, "run_times": {"this_calculation": ["revPBE single point, 2 runs (20 atoms): 18 s (36 k-points, spin-polarised) and 25 s (140 k-points) on 4 vCPUs (Intel Xeon).", "revPBE relaxation (20 atoms, 36 k-points, 7 steps): 22 s on 4 vCPUs (Intel Xeon).", "revPBE single point with band energies (20 atoms, 36 k-points, bands at 97 k-points): 10 s on 16 vCPUs (Intel Xeon).", "revPBE single point with band energies, 2 runs (20 atoms, 36 k-points): 23 s (bands at 10 k-points) and 24 s (bands at 50 k-points) on 4 vCPUs (Intel Xeon).", "Together these used 10 vCPU-minutes."]}}